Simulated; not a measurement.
{"formula": "SrLaAgSe2S", "space_group": "Cmcm", "property": "point defect", "of": {"defect": "S vacancy"}, "method": {"name": "DD-RSH-CAM supercell at one k-point, with the atoms held where r²SCAN+rVV10 left them after a search in PBEsol, and corrected for its size", "program": "VASP 6.6.1, with our DFT code for the band gap and the permittivities, and pydefect 0.10.1 for the correction", "known_error": "Seven anion vacancies' levels were 0.2 eV from measured ones on average."}, "notes": ["Charges from +2 to 0 were calculated, in a supercell of 60 atoms whose images lie 10.8 Å apart. There, at one mean-value k-point, away from Γ, VASP relaxed six defect structures with PBEsol, and then, with r²SCAN+rVV10, the best at each charge that the defect held. A relaxation stops, often at its first step in the second functional, once it is predicted to gain under 4 meV more in the first or 8 meV in the second, and that gain is counted. One that runs out of steps may have up to 50 meV left. The size correction (after Kumagai and Oba) uses a static permittivity of 12.6 to 18.0 by axis.", "The remaining notes are on the crystal's structure and ground state.", "r²SCAN+rVV10 puts Cu's and Ag's filled d levels too high, so such a compound's gap is typically 0.6 to 1.1 eV too narrow, and can close."], "caution": "Some of these results are doubtful; see the notes after them.", "structure": {"cell": {"a": 4.251, "b": 13.63, "c": 10.77}, "sites": [["Ag", "4c", 0, 0.4772, 0.25], ["Sr", "4c", 0, 0.7426, 0.25], ["La", "4a", 0, 0, 0], ["Se", "8f", 0, 0.352, 0.065], ["S", "4c", 0, 0.0852, 0.25]], "relaxed_in": "r²SCAN+rVV10", "starting_structure": "a calculated one from the Open Quantum Materials Database"}, "values": {"host_band_gap_eV": 2.55, "stable_charges": [2, 1, 0], "further_charges_may_be_stable": true, "transition_levels": [{"charges": "+2/+1", "above_valence_band_eV": 1.08, "below_conduction_band_eV": 1.48}, {"charges": "+1/0", "above_valence_band_eV": 1.2, "below_conduction_band_eV": 1.36}]}, "ground_state": {"method": "r²SCAN+rVV10", "program": "our DFT code", "energy_above_hull_meV_per_atom": 26, "magnetic_order": "none"}, "notes_on_the_results": {"notes": ["VASP then ran DD-RSH-CAM on three of the defect's structures and on the perfect cell, with the atoms held. Those are the states that were stable in r²SCAN or might become so, and the hybrid hasn't tested any other charge. The valence-band top is the perfect cell's highest level, moved by r²SCAN's step from its k-point to the true top, and the gap of 2.6 eV is DD-RSH-CAM's by our DFT code. DD-RSH-CAM's share of exact exchange falls from 100% at short range to 16% at long range, which is the inverse of the crystal's electronic permittivity, and is half way between at 0.4 Å.", "As the Fermi level rises through the gap, the defect's charge goes from +2 to +1, then 0. (+2/+1) lies 1.08 eV above the valence-band top and 1.48 eV below the conduction-band bottom. (+1/0) lies 1.20 eV above the valence-band top and 1.36 eV below the conduction-band bottom. No negative state was found to be stable in the gap.", "Counting from the valence-band top, the study from r²SCAN+rVV10's energies, in HSE06's gap of 2.3 eV, has (+2/0) at 0.78 eV. That puts (+2/0) 1.53 eV below HSE06's conduction-band bottom.", "At a charge of +2, its 2 nearest Ag (at first 2.59 Å away) move about 0.3 Å outwards, its 2 nearest La (at first 2.93 Å away) move about 0.15 Å outwards, and its 2 nearest Sr (at first 3.02 Å away) move about 0.2 Å outwards. At a charge of +1, with one unpaired electron and 56% of the atoms' spin on two Ag and two La, its 2 nearest Ag (at first 2.59 Å away) move about 0.05 Å inwards, its 2 nearest La (at first 2.93 Å away) move about 0.1 Å outwards, and its 2 nearest Sr (at first 3.02 Å away) move about 0.1 Å outwards. At a charge of 0, its 2 nearest Ag (at first 2.59 Å away) move about 0.7 Å inwards, its 2 nearest La (at first 2.93 Å away) move about 0.15 Å outwards, and its 2 nearest Sr (at first 3.02 Å away) move about 0.05 Å outwards.", "Much of the conduction-band bottom lies on La, whose 4f levels r²SCAN+rVV10 misplaces, so the defect's levels are less sure than usual. No run was made at a negative charge, since the search stops where PBEsol shows no level of the defect's own for more electrons, so such a state isn't ruled out.", "The study in r²SCAN has these doubts, which the hybrid hasn't tested. With the Fermi level at the valence-band top, Se on S's site and a distant vacancy of Se together cost 0.6 eV less, so there this vacancy may turn into such a pair.", "The charge +1 is stable by only 0.06 eV, which is within this method's error, so it may not be stable at all."]}, "run_times": {"this_property": ["Our DFT code, r²SCAN DFPT permittivity and Born charges with their ground state (12 atoms, 81 k-points, further k-points of its own for the field's response): 35 s on 16 vCPUs (AMD EPYC).", "Our DFT code, RPA@r²SCAN dielectric matrix at one q-point with its ground state (12 atoms, 3 k-points, 1,302 empty bands, 150 eV screening cutoff): 31 s on 16 vCPUs (AMD EPYC).", "Our DFT code, DD-RSH-CAM single point (12 atoms, 48 k-points): 2.5 min on 16 vCPUs (AMD EPYC).", "Our DFT code, DD-RSH-CAM's screened stand-in single point with band energies (12 atoms, 48 k-points, bands at 2 k-points): 3.0 min on 16 vCPUs (AMD EPYC).", "Our DFT code, r²SCAN single point, 2 runs (12 atoms): 12 s (48 k-points) and 20 s (144 k-points) on 4 vCPUs (AMD EPYC).", "Our DFT code, r²SCAN single point with band energies, 2 runs (12 atoms, 48 k-points): 16 s (bands at 16 k-points) and 19 s (bands at 52 k-points) on 4 vCPUs (AMD EPYC).", "Our DFT code, HSE06 single point with band energies (12 atoms, 48 k-points, bands at 2 k-points): 2.5 min on 16 vCPUs (AMD EPYC).", "Our DFT code, r²SCAN single point with band energies (12 atoms, 96 k-points, bands at 4 k-points): 20 s on 4 vCPUs (AMD EPYC).", "Our DFT code, r²SCAN DFPT Γ-point phonons, permittivity and Born charges with their ground state (12 atoms, 81 k-points, further k-points of its own for the field's response): 72 s on 16 vCPUs (AMD EPYC).", "pydefect, finite-size charge corrections, 8 runs: 2 to 3 s each on 4 vCPUs (AMD EPYC), summing to 18 s.", "Its runs, timed or not, include those on the perfect crystal, and the semilocal search for the defect's structures."]}}